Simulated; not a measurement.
{"formula": "Cs2NaRh3F12", "space_group": "R-3m", "property": "effective masses", "method": {"name": "r²SCAN without spin–orbit coupling or phonons, as the bare bands' conductivity masses, averaged over each edge's carriers at 300 K", "program": "The DFT code and BoltzTraP2 26.3.1"}, "notes": ["A carrier's mass is the harmonic mean over directions.", "The distance to the next band is the least at one k-point, among the states within 0.1 eV of the edge.", "Values are capped at 50 mₑ. A heavier mass is only rough, and the interpolation's noise can make it far too light.", "Coordinates of k are in the reciprocal axes of the conventional cell.", "The remaining notes are on the crystal's structure and ground state.", "In our tests on compounds of Rh, Ir, Pd, Pt or Au with oxygen or a halogen, the gap in r²SCAN was typically 30 to 50% narrower than HSE06's, which may itself be too wide."], "caution": "Some of these results are doubtful; see the notes after them.", "structure": {"cell": {"a": 7.354, "c": 18.981}, "sites": [["Cs", "6c", 0, 0, 0.3726], ["Na", "3a", 0, 0, 0], ["Rh", "9d", 0.5, 0, 0.5], ["F", "18h", 0.137, 0.863, 0.1825], ["F", "18h", 0.1483, 0.8517, 0.936]], "relaxed_in": "r²SCAN", "starting_structure": "a calculated one from the Alexandria database"}, "values": {"electron_mass_mₑ": 4.7, "electron_masses_by_direction_mₑ": {"in the ab plane": 3.2, "along c": "over 50"}, "electron_density_of_states_mass_mₑ": 13, "effective_density_of_conduction_states_at_300_K_per_cm3": 1.2e+21, "conduction_bottom_at": "Γ", "distance_to_the_next_conduction_band_eV": 0.0, "hole_mass_mₑ": 8.8, "hole_masses_by_direction_mₑ": {"in the ab plane": 6.2, "along c": "over 50"}, "hole_density_of_states_mass_mₑ": 23, "effective_density_of_valence_states_at_300_K_per_cm3": 2.8e+21, "valence_top_at": "zone-boundary point k = (0, 0.5, 1)", "distance_to_the_next_valence_band_eV": 0.0}, "ground_state": {"method": "r²SCAN", "program": "dft", "energy_above_hull_meV_per_atom": 8, "magnetic_order": "none"}, "notes_on_the_results": {"notes": ["The conduction band comes within 0.02 eV of its bottom at the zone-boundary point k = (0, 0, 1.5) too.", "Electrons, whose edge lies at Γ: 3.17 mₑ in the ab plane and 1400 along c, with a harmonic mean of 4.75. Their band comes within 0.02 eV of that edge at the zone-boundary point k = (0, 0, 1.5), where the gap counts as direct. Their density-of-states mass, with all bands and valleys, is 13.2 mₑ. Two bands meet at the edge, to within 5 meV.", "The valence band comes within 0.02 eV of its top at the zone-boundary point k = (0, 0, 1.5) too.", "Holes, whose edge lies at the zone-boundary point k = (0, 0.5, 1): 6.19 mₑ in the ab plane and 51 along c, with a harmonic mean of 8.75. Their band comes within 0.02 eV of that edge at the zone-boundary point k = (0, 0, 1.5), where the gap counts as direct. Their density-of-states mass, with all bands and valleys, is 22.9 mₑ. At the edge's own wavevector, the next band lies 0.25 eV lower. Among the states within 0.1 eV of the edge, that vertical distance falls to zero.", "HSE06 puts the valence top at Γ, so the holes' masses may differ from these.", "The gap of these bands, 1.54 eV, is well under HSE06's with spin–orbit coupling, 3.19, but HSE06 can overstate the gaps of such compounds, so either may be the nearer.", "The remaining notes are on the crystal's structure and ground state.", "The crystal lies 8 meV per atom above another structure of this formula, one built by analogy with a form of Cs₂NaCr₃F₁₂, in space group P2_1/m."], "on_the_method": {"known_error": "We have no test on bands as narrow as its electrons' and holes', whose masses depend strongly on the functional, and whose real carriers often hop as small polarons."}}, "run_times": {"this_property": ["r²SCAN single point with band energies, 2 runs (18 atoms, 3×3×3 k-mesh): 7 s (bands at 1 k-point) and 16 s (bands at 32 k-points) on 4 vCPUs (Intel Xeon).", "r²SCAN single point with band energies, 4 runs (18 atoms, 3×3×3 k-mesh): from 9 s (bands at 189 k-points) to 79 s (bands at 320 k-points) on 16 vCPUs, summing to 2.3 min.", "BoltzTraP2, band interpolation and Boltzmann transport (18 atoms, 8 bands, 453 irreducible k-points): 7 s on 4 vCPUs (AMD EPYC).", "Together these used 39 vCPU-minutes."]}}